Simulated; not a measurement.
{"formula": "FeGa2GeO6", "space_group": "C2/c", "property": "magnetic ordering temperature, exchange couplings and magnons", "method": {"name": "r²SCAN+U (U = 2.5 eV on Fe) fit to collinear orders' energies, with a classical Monte Carlo", "program": "The DFT code and UppASD 6.0.2", "known_error": "On oxides and fluorides with a U it was mostly too low, and came within a quarter of the measured ordering temperature for 7 of 9 in our first test but only 1 of 11 in a second, where it gave 0.1 to 2 times the measured one, and it was far too high for a ferromagnetic iodide."}, "notes": ["These values belong to the calculated collinear order, which may well not be the real one, and another order would have others.", "The couplings are from the energies of collinear orders, with the relaxed crystal held. 14 runs were made, in cells of up to 40 atoms. The k-meshes have 45 to 90 points.", "The magnons are from linear spin-wave theory without anisotropy.", "The Curie–Weiss temperature is much rougher than an ordering temperature, and can have the wrong sign where couplings compete.", "A coupling's neighbours are the number of such pairs that an atom of its first site has, on average.", "With the same couplings, quantum spins S would have mean-field and Curie–Weiss temperatures (S + 1)/S times as large as these classical ones.", "With a U the couplings and magnons may still be too strong. Classical spins order too low, which can hide that in the temperature.", "The remaining notes are on the crystal's structure and ground state.", "In our tests on oxides, the gap in r²SCAN with a U missed measured ones by 0.5 eV on average, and was about as often too wide as too narrow.", "r²SCAN+U can choose the wrong magnetic order, or give one to a crystal that really has none."], "caution": "The crystal's structure or ground state is in some doubt; see the notes after the results.", "values": {"neel_temperature_K": 12, "mean_field_temperature_K": 32, "curie_weiss_temperature_K": 27, "model_keeps_the_order": true, "magnon_bandwidth_meV": 7.5, "fastest_magnon_speed_km_per_s": 0.48, "slowest_magnon_speed_km_per_s": 0.2, "mean_spins_with_what_they_induce_μB": {"Fe": 4.0}, "chief_couplings": [{"pair": "Fe–Fe", "distance_Å": 2.99, "neighbours": 2, "spins": "parallel", "J_meV": 3.57}, {"pair": "Fe–Fe", "distance_Å": 5.17, "neighbours": 2, "spins": "parallel", "J_meV": 0.23}, {"pair": "Fe–Fe", "distance_Å": 5.85, "neighbours": 2, "spins": "opposed", "J_meV": -0.31}]}, "structure": {"cell": {"a": 9.364, "b": 8.899, "c": 5.169, "beta": 97.28}, "sites": [["Fe", "4e", 0, 0.0843, 0.25], ["Ga", "8f", 0.186, 0.4023, 0.2931], ["Ge", "4e", 0, 0.7315, 0.25], ["O", "8f", 0.1028, 0.2572, 0.0789], ["O", "8f", 0.1165, 0.1073, 0.6374], ["O", "8f", 0.129, 0.4151, 0.6289]], "relaxed_in": "r²SCAN+U (U = 2.5 eV on Fe)", "starting_structure": "a calculated one from the Alexandria database"}, "ground_state": {"method": "r²SCAN+U", "program": "dft", "energy_above_hull_meV_per_atom": 30, "magnetic_order": "antiferromagnetic", "kind_of_order_is_decided_in_this_method": false}, "notes_on_the_results": {"notes": ["They are fitted to E = −Σ J e·e over pairs of unit vectors, so a positive J favours parallel spins. There are 5 couplings, out to 6.5 Å, which take in those of longer bonds. Of the couplings, 2 are too small to tell from none, and taken as none. The fit misses the energies by 0.04 meV per spin, where those energies span 7.8 meV per spin.", "All of one atom's couplings add up to: Fe +8.24 meV. In such a sum each counts as positive where it favours this order. In the model, parallel spins lie 0.63 meV per spin above this order, with the structure held.", "In the model this order is stable against every small turn, so no spiral, canting or other order lies lower.", "The remaining notes are on the crystal's structure and ground state.", "The magnetic order is undecided, since the lowest states are too close to rank with confidence.", "The gap depends on the order: in r²SCAN+U and on the same k-points, another state, with a net moment of 4.0 μB per formula unit, has a gap that is 0.05 eV narrower."]}, "run_times": {"this_property": ["r²SCAN+U single point, 14 runs (spin-polarised): from 10 s (20 atoms, 90 k-points) to 47 s (40 atoms, 48 k-points) on 16 vCPUs (AMD EPYC), summing to 6.5 min.", "UppASD, classical Heisenberg Monte Carlo temperature scan with the model's ground state and spin waves (4 spins and 12 couplings per cell, supercells of some thousands of spins): 39 s on 16 vCPUs (AMD EPYC).", "Together these used 1.9 vCPU-hours."]}}